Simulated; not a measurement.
{"formula": "YSc3Ni8", "space_group": "P3m1", "property": "orbital make-up of the electronic states", "method": {"name": "r²SCAN, with Löwdin's projections of the states", "program": "our DFT code", "known_error": "In our tests on 61 crystals, our DFT code and VASP agreed within 0.05 eV on a centre and 1 point on a share nine times in ten, but another choice of orbitals often changes a share by 10 to 60% of itself, and typically moves a centre by 0.1 eV, or by 0.3 for an early metal's d and 0.7 for a metal's p."}, "notes": ["Our DFT code projects the states on free atoms' orbitals, made orthogonal by Löwdin's method, and our own script averages over energy, so counts and shares are approximate.", "A shell's centre is the mean energy of the middle 80% of its filled states, over all its element's atoms, and its marks are the means around their 10% and 90% points. Its count includes its share of the bonds, so a formally empty shell has one too.", "Energies are from the Fermi level, and states are counted down to −12 eV, or −17 for Y 4d and Sc 3d. A shell may have gaps between its marks, so its centre is a mean and needn't be a level. Weight in a distant band can pull a mark far out, and the centre too.", "Densities of states are of both spins, and are converged to about 5%, except beside narrow peaks and in dips. Those at the Fermi level are averaged over about 0.1 eV, so beside a steep edge they take in its tail.", "The rest of the states lies in shells that aren't named, such as most elements' outer s, or in no orbital, as between the atoms. Most metals' empty p shells aren't projected on, so their neighbours' counts and shares take in part of that weight.", "The d shells of Y and Sc are wide enough to take in part of the neighbours' states, so their weight in the filled states and at the Fermi level can be too high."], "structure": {"cell": {"a": 4.906, "c": 7.984}, "sites": [["Y", "1a", 0, 0, 0], ["Sc", "1a", 0, 0, 0.38], ["Sc", "1b", "1/3", "2/3", 0.4933], ["Sc", "1b", "1/3", "2/3", 0.859], ["Ni", "1c", "2/3", "1/3", 0.4323], ["Ni", "1c", "2/3", "1/3", 0.933], ["Ni", "3d", 0.499, 0.501, 0.1888], ["Ni", "3d", 0.8328, 0.1672, 0.6794]], "relaxed_in": "r²SCAN", "starting_structure": "a calculated one from the Alexandria database"}, "values": {"filled_shells": {"Y 4d": {"electrons_per_atom": 2.5, "centre_eV": -2.62, "lower_mark_eV": -4.6, "upper_mark_eV": -0.6}, "Sc 3d": {"electrons_per_atom": 1.9, "centre_eV": -2.26, "lower_mark_eV": -4.2, "upper_mark_eV": -0.4}, "Ni 3d": {"electrons_per_atom": 8.9, "centre_eV": -2.0, "lower_mark_eV": -3.4, "upper_mark_eV": -0.7}}, "states_at_the_fermi_level_per_eV_per_atom": 0.69, "mean_states_per_eV_per_atom_in_ranges_from_the_fermi_level": {"−1.5 to 0 eV": 1.53, "−0.3 to 0 eV": 0.98, "0 to 0.3 eV": 0.57, "0 to 1.5 eV": 0.88}, "shares_at_the_fermi_level_percent": {"Ni 3d": 60, "Sc 3d": 17, "Y 4d": 5, "the rest": 17}, "states_at_the_fermi_level_per_eV_per_atom_of_its_element": {"Y 4d": 0.43, "Sc 3d": 0.47, "Ni 3d": 0.62}}, "ground_state": {"method": "r²SCAN", "program": "our DFT code", "energy_above_hull_meV_per_atom": 27, "magnetic_order": "none"}, "notes_on_the_results": {"notes": ["Within 1.5 eV of the Fermi level the density of states, per eV and atom and averaged over about 0.1 eV, is highest (2.35) at −1.05 eV. It stays above half of that from −2.98 to −0.73 eV, which reaches beyond those 1.5 eV. Within 1.5 eV of the Fermi level it is lowest (0.54) at +0.15 eV."]}, "run_times": {"this_property": ["Our DFT code, r²SCAN single point with density of states (12 atoms, 405 k-points, 2,304-point k-mesh for the density of states): 48 s on 16 vCPUs (AMD EPYC)."]}}